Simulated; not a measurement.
{"formula": "C28H40N4O4", "space_group": "P-1", "property": "Bader charges", "method": {"name": "r²SCAN+rVV10, with Bader's analysis of the density", "program": "our DFT code", "known_error": "In our tests on over 100 crystals, our DFT code's and VASP's mean charges of an element differed by 0.01 e in the median, and by about 0.3 e at most, in perchlorates, where our DFT code's match a calculation with all the electrons."}, "notes": ["Sites are numbered by element in the order of the structure's list, and are given only where an element's atoms differ by 0.05 e or more.", "A Bader charge is not an oxidation state: in a salt it's usually smaller, and in an alloy it also counts how the atoms share the space.", "Our own script averages the atoms' charges, and gives any maximum of the density on a bond between two like atoms of a non-metal or metalloid to those atoms.", "The remaining notes are on the crystal's structure and ground state.", "In a crystal of molecules, the gap in r²SCAN+rVV10 was typically 35 to 45% narrower than by G₀W₀ in our tests."], "caution": "The crystal's structure or ground state is in some doubt; see the notes after the results.", "values": {"mean_charges_e": {"C": 0.18, "H": 0.08, "O": -1.28, "N": -0.83}, "charges_of_unlike_sites_e": {"C1": -0.03, "C2": -0.02, "C3": 0.02, "C4": 0.36, "C5": 0.01, "C6": 0.02, "C7": -0.04, "C8": 0.25, "C9": -0.04, "C10": 1.74, "C11": -0.04, "C12": 0.01, "C13": 0.31, "C14": 0.02, "H1": 0.07, "H2": 0.01, "H3": -0.01, "H4": 0.08, "H5": 0.0, "H6": 0.05, "H7": 0.0, "H8": 0.03, "H9": 0.08, "H10": 0.09, "H11": -0.02, "H12": 0.01, "H13": 0.07, "H14": 0.52, "H15": 0.0, "H16": 0.02, "H17": 0.02, "H18": 0.0, "H19": 0.51, "H20": 0.08, "N1": -0.51, "N2": -1.15}, "mean_basin_volumes_Å3": {"C": 9.0, "H": 6.1, "O": 17.7, "N": 12.9}}, "structure": {"cell": {"a": 6.033, "b": 8.045, "c": 13.99, "alpha": 100.59, "beta": 96.59, "gamma": 103.2}, "sites": [["C", "2i", 0.0127, 0.4275, 0.317], ["C", "2i", 0.0853, 0.3768, 0.2286], ["C", "2i", 0.0944, 0.1004, 0.6704], ["C", "2i", 0.1338, 0.4099, 0.4047], ["C", "2i", 0.1871, 0.0899, 0.7747], ["C", "2i", 0.2625, 0.0665, 0.6001], ["C", "2i", 0.2763, 0.306, 0.2251], ["C", "2i", 0.2575, 0.7011, 0.0409], ["C", "2i", 0.325, 0.3394, 0.4019], ["C", "2i", 0.3505, 0.2454, 0.1281], ["C", "2i", 0.3953, 0.2882, 0.3127], ["C", "2i", 0.4067, 0.8157, 0.2576], ["C", "2i", 0.4246, 0.2157, 0.8125], ["C", "2i", 0.499, 0.1939, 0.6381], ["H", "2i", -0.0065, 0.3893, 0.1602], ["H", "2i", 0.0735, 0.9937, 0.3547], ["H", "2i", 0.066, 0.2302, 0.6702], ["H", "2i", 0.1372, 0.5203, 0.6801], ["H", "2i", 0.0674, 0.1166, 0.8253], ["H", "2i", 0.1271, 0.7466, 0.0781], ["H", "2i", 0.1961, 0.0791, 0.5265], ["H", "2i", 0.203, 0.957, 0.7749], ["H", "2i", 0.2335, 0.718, 0.9655], ["H", "2i", 0.2467, 0.5646, 0.043], ["H", "2i", 0.2773, 0.9313, 0.5933], ["H", "2i", 0.2407, 0.7197, 0.2321], ["H", "2i", 0.417, 0.3279, 0.4706], ["H", "2i", 0.395, 0.2191, 0.9617], ["H", "2i", 0.3775, 0.8308, 0.4109], ["H", "2i", 0.3776, 0.9452, 0.2572], ["H", "2i", 0.4129, 0.3519, 0.8225], ["H", "2i", 0.4836, 0.3273, 0.6385], ["H", "2i", 0.4933, 0.9408, 0.0944], ["H", "2i", 0.5436, 0.234, 0.3094], ["O", "2i", 0.2618, 0.2885, 0.0533], ["O", "2i", 0.4979, 0.1569, 0.129], ["N", "2i", 0.0777, 0.4593, 0.4989], ["N", "2i", 0.4913, 0.8094, 0.0878]], "relaxed_in": "r²SCAN+rVV10", "starting_structure": "a measured one from the Crystallography Open Database"}, "ground_state": {"method": "r²SCAN+rVV10", "program": "our DFT code", "energy_above_hull_meV_per_atom": 132, "magnetic_order": "none"}, "notes_on_the_results": {"notes": ["The basins leave out 3% of the cell, where the density is under 0.001 electrons per bohr³.", "The remaining notes are on the crystal's structure and ground state.", "Its volume ends 8% smaller and its cell's a ends 6% shorter than in the measured structure from which it began. The calculation leaves out thermal and zero-point expansion."]}, "run_times": {"this_property": ["Our DFT code, r²SCAN+rVV10 single point with Bader charges (76 atoms, 80 k-points): 87 s on 16 vCPUs (Intel Xeon)."]}}